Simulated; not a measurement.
{"property": "XPS core-level shifts at a defect", "host": "monoclinic HfO₂", "formula": "HfO2", "space_group": "P2_1/c", "defect": "Sr on a site of Hf next to a vacancy of O", "symbol": "Sr_Hf–v_O(-2)", "charge": -2, "series": ["Core-level shifts of Sr in monoclinic HfO₂", "Core-level shifts of the host's atoms around a guest on a site of Hf next to a vacancy of O in monoclinic HfO₂"], "method": "Every value is calculated by DFT, and not measured, in the plane-wave PAW program VASP 6.6.1. The cell has 144 sites, on a lattice from r²SCAN in our DFT code, with one mean-value k-point, a cutoff of 410 eV and the PAW files Hf_sv_GW, O and Sr_sv. The start is the lowest state of this charge in an earlier search of many sites, shapes and spins, in r²SCAN and HSE06. Its relaxation is in the meta-GGA r²SCAN, as a closed shell. That state's bonds, charges and core levels are used to choose at most three atoms, within 5.5 Å of the defect. On that structure, r²SCAN, the screened hybrid HSE06 and the GGA PBEsol give each one's binding energy as the difference of two total energies (ΔSCF), without and with a whole core hole. Its electron leaves the cell, the valence electrons relax, and the atoms and the other core electrons are held. The hole has no spin, and there is no spin–orbit coupling. Such an energy holds a constant of the PAW file, so only its shift is given, from a reference in the same supercell. Our own code aligns each cell with the perfect one by its far atoms' core levels, and takes out the potential of a charged defect's images, as Kumagai and Oba's point charges (Phys. Rev. B 89, 195205) in the crystal's calculated static permittivity. Bader charges are from critic2, with the smooth valence density summed in the whole density's basins, so they can differ from all-electron ones. The warm-ups start from neutral atoms' density, which in a charged cell draws a harmless warning from VASP's mixer (BRMIX).", "definitions": "A positive shift is to a higher binding energy. It's that between two peaks of one sample, with one Fermi level, in the limit of few defects. A defect that moves the Fermi level also moves all the peaks together, which isn't counted. A charged defect's own potential is counted, with no screening by free carriers or by a nearby defect of the other sign. The initial-state part is from the Kohn–Sham core level in the ground state, and the screening part is the rest, which is negative where the electrons screen the hole better than at the reference. The final state is the one that an SCF with a closed shell reached, and there are no satellites, widths or intensities. Few atoms lie beside a dilute defect, so a shift doesn't show that its peak could be seen. A small v is a vacancy.", "lab_check": "This method missed its lab check, whose mark was a mean miss of 25%. On 36 shifts of a host's atom with one or two known bonds changed, r²SCAN's mean miss was 0.63 eV, or 56% of the measured shifts' mean size (59% in HSE06 and 52% in PBEsol). Of the 34 that were measured at 0.3 eV or more, it gave 33 the right sign and 1 almost no shift, but it gave the smaller shift of Si–H in silicon the wrong sign. All are lines of O, C, Si, Ge or As, so no metal's line was checked, and none was measured at a lone defect in a bulk crystal. They are of the same bond at a surface, at an interface or in a film, where its strain, screening and charge differ. Our shift was too large in 13 of the 14 where our defect was charged (mostly O–H), and too small in 15 of the 22 where it was neutral. On 6 shifts between two forms of a guest, mostly in heavily doped or implanted samples, r²SCAN's mean miss was 2.55 eV (89%), with every sign right. Most of that miss is from two shifts in SiO₂ between forms of opposite charge, which it made about 2.5 times too large.", "known_error": "In our tests in r²SCAN, a cell about twice as large moved 35 shifts at 16 charged defects by a mean 0.02 eV (1.5% of their mean size) and at most 0.08, and 12 shifts at 6 neutral ones by a mean 0.04 eV (6%) and at most 0.15, at a deep defect in silicon. A cutoff of 600 eV with harder PAW files for the light elements moved 20 shifts by a mean 0.01 eV (0.7%). Like atoms' core levels in the perfect cells differ by up to 0.04 eV, and mostly by under 0.01, so a shift of under 0.1 eV means little. Searching 61 defects again, with three times the random moves, found a lower state at 7 of their 183 stable charges (4%).", "notes": ["Any electrons in the empty site are counted in its neighbours' Bader charges, and can be shared out unevenly among like atoms, so only their sum is reliable.", "In our tests on a few gas molecules, this PAW file for Hf, with its frozen core, made Hf 4f shifts from the HfO₂ molecule's line about 0.3 eV (19%) larger than all-electron ΔSCF's in PySCF."], "lines": [{"line": "Sr 3d", "atom": "Sr1", "which": "the defect's own Sr", "neighbours_in_r²SCAN": "6 O at 2.28 to 2.56 Å", "Bader_charge_in_r²SCAN_e": 1.51, "against": "the line of Sr_Hf(-2) in the same crystal", "shift_eV": {"r²SCAN": 0.11, "HSE06": 0.1, "PBEsol": 0.11}, "agreement_between_methods": "The three methods don't settle the sign, as at least one is within 0.1 eV of zero. They span 0.01 eV, or 9% of their mean size.", "parts_in_r²SCAN_eV": {"initial_state": 0.36, "screening": -0.25}, "alignment_and_images_included_in_r²SCAN_eV": -0.03, "reference_sites_in_r²SCAN": [{"neighbours": "7 O at 2.27 to 2.46 Å", "Bader_charge_e": 1.57}]}, {"line": "O 1s", "atom": "O4", "which": "the O whose bonds the defect changes most, or one of several such, which is on or near a site of its own, 2.3 Å from the nearest part of the defect", "neighbours_in_r²SCAN": "2 Hf at 1.95 to 2.04 Å and 1 Sr at 2.28 Å", "Bader_charge_in_r²SCAN_e": -1.29, "against": "the line of O on the same kind of site in the perfect crystal", "shift_eV": {"r²SCAN": -1.08, "HSE06": -1.12, "PBEsol": -1.04}, "shift_from_the_mean_line_of_all_its_sites_eV": {"r²SCAN": -1.33, "HSE06": -1.38, "PBEsol": -1.27}, "agreement_between_methods": "The three methods agree on the sign. They span 0.08 eV, or 7% of their mean size.", "parts_in_r²SCAN_eV": {"initial_state": -1.1, "screening": 0.02}, "alignment_and_images_included_in_r²SCAN_eV": -0.43, "reference_sites_in_r²SCAN": [{"share": 0.5, "neighbours": "4 Hf at 2.14 to 2.25 Å", "Bader_charge_e": -1.35, "shift_from_the_mean_eV": 0.24}, {"is_this_atom's": true, "share": 0.5, "neighbours": "3 Hf at 2.04 to 2.14 Å", "Bader_charge_e": -1.29, "shift_from_the_mean_eV": -0.24}]}, {"line": "Hf 4f", "atom": "Hf2", "which": "the Hf whose bonds the defect changes most, or one of several such, which is on or near a site of its own, 2.0 Å from the nearest part of the defect", "neighbours_in_r²SCAN": "6 O at 2.07 to 2.38 Å", "Bader_charge_in_r²SCAN_e": 1.97, "against": "the line of Hf in the perfect crystal", "shift_eV": {"r²SCAN": -1.1, "HSE06": -1.15, "PBEsol": -0.89}, "agreement_between_methods": "The three methods agree on the sign. They span 0.26 eV, or 25% of their mean size.", "parts_in_r²SCAN_eV": {"initial_state": -0.62, "screening": -0.48}, "alignment_and_images_included_in_r²SCAN_eV": -0.43, "reference_sites_in_r²SCAN": [{"neighbours": "7 O at 2.04 to 2.25 Å", "Bader_charge_e": 2.65}]}], "structure_in_r²SCAN": {"shape": "One Sr lies on a 7-fold site of Hf, with 6 O at 2.28 to 2.56 Å. A 3-fold site of O is empty, 1.81 Å from the Sr. The empty site of O is of kind 2 of 2, which has 3 Hf at 2.04 to 2.14 Å in the perfect crystal.", "largest_force_eV_per_Å": 0.03, "triplet_above_the_closed_shell_at_this_structure_and_k_point_eV": 0.74, "nearest_and_most_shifted_atoms": {"columns": "atom, x, y and z (Å from the defect's middle), Bader charge (e), and initial-state shift (eV; Hf 4f, O 1s and Sr 3d) from its own site in the perfect crystal, or for one of the defect's own atoms from its reference", "rows": ["Sr1 -0.770 0.444 -0.167 +1.51 +0.36", "Hf2 1.937 -1.899 -0.457 +1.97 -0.62", "Hf3 1.527 0.177 2.103 +2.18 -0.90", "O4 0.246 2.367 -0.860 -1.29 -1.10", "O5 -1.766 -1.002 -1.685 -1.34 -0.81", "O6 -0.134 1.281 1.982 -1.29 -0.89", "O7 -2.183 -1.063 1.142 -1.34 -0.69", "O8 -2.164 1.745 -1.858 -1.35 -0.83", "O9 -2.619 1.803 0.968 -1.35 -0.86", "O10 3.143 -0.936 1.116 -1.38 -0.31", "O11 1.128 -1.221 -2.317 -1.32 -0.15", "O12 0.184 -2.961 -0.751 -1.32 -0.25", "O13 0.345 -1.347 2.756 -1.31 -0.23", "O14 2.612 1.785 0.881 -1.37 -0.36", "O15 3.500 -0.846 -1.506 -1.36 -0.27", "Hf16 -3.217 -1.974 -0.548 +2.64 -0.42"]}, "references": {"Sr_Hf(-2)": "One Sr lies on a 7-fold site of Hf, with 7 O at 2.27 to 2.46 Å."}, "primitive_cell_Å": ["5.1136 0.0000 -0.0068", "0.0000 5.1816 0.0000", "-0.8647 0.0000 5.2237"], "supercell_matrix": [[-1, 2, -1], [1, 2, 1], [2, -1, -1]], "nearest_image_Å": 12.4}, "run_times": ["r²SCAN relaxation in VASP, with core levels and a triplet's single point, 2 runs (143 to 144 atoms): 1,126 to 1,174 s each on 16 vCPUs (AMD EPYC).", "r²SCAN relaxation of the perfect cell in VASP, with core levels and Bader charges (144 atoms): 341 s on 16 vCPUs (AMD EPYC).", "r²SCAN single point in VASP, and its Bader charges in critic2, 3 runs (143 to 144 atoms): 274 to 277 s each on 16 vCPUs (AMD EPYC).", "r²SCAN single points without a core hole and with each, in VASP, from a semilocal warm-up, 4 runs (143 to 144 atoms): 500 to 2,564 s each on 16 vCPUs (AMD EPYC, Intel Xeon).", "HSE06 single point without a core hole, in VASP, from a semilocal warm-up, 3 runs (143 to 144 atoms): 1,096 to 1,994 s each on 16 vCPUs (Intel Xeon).", "HSE06 single point with a core hole, in VASP, from a semilocal warm-up, 7 runs (143 to 144 atoms): 1,162 to 2,150 s each on 16 vCPUs (AMD EPYC, Intel Xeon).", "PBEsol single points without a core hole and with each, in VASP, from a semilocal warm-up, 4 runs (143 to 144 atoms): 265 to 1,023 s each on 16 vCPUs (AMD EPYC, Intel Xeon).", "PBEsol single point without a core hole, in VASP, from a semilocal warm-up (144 atoms): 222 s on 16 vCPUs (AMD EPYC)."]}